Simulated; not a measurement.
{"formula": "In2AsP", "space_group": "P-4m2", "property": "point defect", "of": {"defect": "Nd on In's site"}, "method": {"name": "HSE06 supercell at one k-point, with the atoms held where r²SCAN+rVV10 left them after a search in PBEsol, and corrected for its size, with the 4f electrons of Nd held in the core, as many as Nd³⁺ has", "program": "VASP 6.6.1, with our DFT code for the band gap and the permittivities, and pydefect 0.10.1 for the correction", "known_error": "This sort of defect wasn't checked systematically, but donors' levels deeper than 0.1 eV were 0.3 eV from measured ones on average, and anion vacancies' 0.5 eV; any level at which the 4f shell of Nd gains or loses an electron is missing, and so is any charge that needs one."}, "notes": ["Charges from +2 to −2 were calculated, in a supercell of 48 atoms whose images lie 11.2 Å apart. There, at one mean-value k-point, away from Γ, VASP relaxed 17 defect structures with PBEsol, and then, with r²SCAN+rVV10, the best at each charge that the defect held. A relaxation stops, often at its first step in the second functional, once it is predicted to gain under 4 meV more in the first or 8 meV in the second, and that gain is counted. One that runs out of steps may have up to 50 meV left. The size correction (after Kumagai and Oba) uses a static permittivity of 13.9 to 14.0 by axis.", "VASP then ran HSE06 on one of the defect's structures and on the perfect cell, with the atoms held. Those are the states that were stable in r²SCAN or might become so, and the hybrid hasn't tested any other charge. The valence-band top is the perfect cell's highest level, moved by r²SCAN's step from its k-point to the true top, and the gap of 0.9 eV is HSE06's by our DFT code.", "The 4f electrons of Nd are held in the core, so any band edge, level or trapping that they would bring is left out.", "An electron that might trap itself beside it wasn't sought. Only the nearest neighbours are listed, so longer bonds may be left out."], "caution": "Some of these results are doubtful; see the notes after them.", "values": {"host_band_gap_eV": 0.88, "stable_charges": [0], "transition_levels": []}, "structure": {"cell": {"a": 4.231, "c": 5.98}, "sites": [["In", "2g", 0, 0.5, 0.2578], ["As", "1a", 0, 0, 0], ["P", "1c", 0.5, 0.5, 0.5]], "relaxed_in": "r²SCAN+rVV10", "starting_structure": "a calculated one from the Materials Project"}, "ground_state": {"method": "r²SCAN+rVV10", "program": "our DFT code", "energy_above_hull_meV_per_atom": 5, "magnetic_order": "none"}, "notes_on_the_results": {"notes": ["The defect is neutral at every Fermi level, with no level found in the gap. No positive state was found to be stable in the gap. No negative state was found to be stable in the gap.", "Counting from the valence-band top, the study from r²SCAN+rVV10's energies, in the same gap, has no level in the gap.", "At a charge of 0, it has 2 P at 2.78 Å and 2 As at 2.83 Å, where In had 2 P at 2.56 Å and 2 As at 2.62 Å.", "Another form of this crystal is 3 meV per atom lower, so this one may be unstable to a distortion that this supercell can't hold.", "The remaining notes are on the crystal's structure and ground state.", "At its size, the gap in r²SCAN+rVV10 is typically 20 to 40% too narrow, by our tests, and can be under half the real one."]}, "run_times": {"this_property": ["Our DFT code, r²SCAN single point, 2 runs (4 atoms): 4 s (96 k-points) and 6 s (392 k-points) on 4 vCPUs (AMD EPYC).", "Our DFT code, r²SCAN single point with band energies, 3 runs (4 atoms): from 6 s (216 k-points, bands at 3 k-points) to 10 s (216 k-points, bands at 123 k-points) on 4 vCPUs (AMD EPYC), summing to 22 s.", "Our DFT code, HSE06 single point (4 atoms, 245 k-points): 21 s on 16 vCPUs (AMD EPYC).", "Our DFT code, r²SCAN DFPT Γ-point phonons, permittivity and Born charges with their ground state (4 atoms, 392 k-points, further k-points of its own for the field's response): 32 s on 16 vCPUs (AMD EPYC).", "pydefect, finite-size charge corrections, 19 runs: 2 s each on 4 vCPUs (AMD EPYC), summing to 38 s.", "Its runs, timed or not, include those on the perfect crystal, and the semilocal search for the defect's structures."]}}